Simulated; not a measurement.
{"formula": "Li4TaO5", "space_group": "I4/m", "property": "magnetic ordering temperature, exchange couplings and magnons", "method": {"name": "r²SCAN linear response, with a classical Monte Carlo", "program": "The DFT code and UppASD 6.0.2"}, "notes": ["These values belong to the calculated collinear order, which may well not be the real one, and another order would have others.", "The spins are turned slightly, with all the electrons free to relax, and the energy is mapped on E = −Σ J e·e over pairs of unit vectors, so a positive J favours parallel spins.", "The Curie–Weiss temperature is much rougher than an ordering temperature, and can have the wrong sign where couplings compete.", "A coupling's neighbours are the number of such pairs that an atom of its first site has, on average.", "An element's sites are numbered as they come in the structure.", "The values leave out spin–orbit coupling.", "The remaining notes are on the crystal's structure and ground state.", "Without a U, r²SCAN can turn an insulating oxide or halide with moments into a metal.", "r²SCAN can give a metal moments that are too large, or that the real one lacks, and can choose the wrong order."], "caution": "Some of these results are doubtful; see the notes after them.", "structure": {"cell": {"a": 6.656, "c": 4.074}, "sites": [["Li", "8h", 0.1875, 0.4229, 0], ["Ta", "2a", 0, 0, 0], ["O", "2b", 0, 0, 0.5], ["O", "8h", 0.0838, 0.7176, 0]], "relaxed_in": "r²SCAN", "starting_structure": "a calculated one from the Alexandria database"}, "values": {"curie_temperature_K": 159, "mean_field_temperature_K": 297, "curie_weiss_temperature_K": 297, "model_keeps_the_order": true, "magnon_bandwidth_meV": 1240, "spin_wave_stiffness_meV_Å2": 620, "exchange_stiffness_pJ_per_m": 2.8, "mean_spins_with_what_they_induce_μB": {"O2": 0.25}, "chief_couplings": [{"pair": "O2–O2", "distance_Å": 2.77, "neighbours": 2, "J_meV": 32.6}, {"pair": "O2–O2", "distance_Å": 2.99, "neighbours": 4, "J_meV": 1.1}, {"pair": "O2–O2", "distance_Å": 3.04, "neighbours": 2, "J_meV": 3.9}, {"pair": "O2–O2", "distance_Å": 3.1, "neighbours": 1, "J_meV": 3.7}, {"pair": "O2–O2", "distance_Å": 3.92, "neighbours": 1, "J_meV": -7.8}, {"pair": "O2–O2", "distance_Å": 4.07, "neighbours": 2, "J_meV": 0.11}, {"pair": "O2–O2", "distance_Å": 5.13, "neighbours": 4, "J_meV": -0.49}, {"pair": "O2–O2", "distance_Å": 5.13, "neighbours": 4, "J_meV": 0.27}, {"pair": "O2–O2", "distance_Å": 5.13, "neighbours": 2, "J_meV": -0.12}]}, "ground_state": {"method": "r²SCAN", "program": "dft", "energy_above_hull_meV_per_atom": 110, "magnetic_order": "ferromagnetic"}, "notes_on_the_results": {"notes": ["No d or f shell in it has a moment of over 0.25 μB, so the model takes the atoms with the largest moments for its spins. Such moments needn't act as rigid spins, so its temperatures may be far off.", "An oxide or a halide without a gap is often a false metal, whose couplings can be far from the real crystal's.", "In this calculation it is a metal.", "All of one atom's couplings add up to: O2 +76.8 meV. The model fades them out between 12 and 24 Å, and each sum is of the faded ones, though the chief couplings are given whole.", "In the model this order is stable against every small turn, so no spiral, canting or other order lies lower.", "Moments this small change their size as they turn, which the model leaves out, so the temperatures may be wrong by a factor of two or more.", "The magnons are from linear spin-wave theory without anisotropy. Their stiffness is the geometric mean of three principal values that run from 270 to 950 meV Å². The higher magnons would be broadened by the electrons' spin flips. The model holds these small moments at a fixed size, so its magnons may be far off.", "The response is on a k-mesh of 1,215 points, with a smearing of 0.1 eV.", "A metal's distant couplings converge slowly. In our test on 142 metals of up to 16 atoms, by the force theorem, a k-mesh 1.5 times as fine, with the couplings faded out by 36 Å, changed the mean-field temperature by a median 1%. It changed those stiffnesses and magnon speeds that we would give as values by a median 3%, and one in ten by over 14%, and it reversed the order's stability against small turns in 9 of the metals."]}, "run_times": {"this_property": ["r²SCAN single point (10 atoms, 160 k-points, spin-polarised, light settings): 6 s on 4 vCPUs (AMD EPYC).", "r²SCAN single point with exchange couplings (10 atoms, 1,215 k-points, spin-polarised): 15 min on 4 vCPUs (Intel Xeon).", "UppASD, classical Heisenberg Monte Carlo temperature scan with the model's ground state and spin waves (4 spins and 5,074 couplings per cell, supercells of some thousands of spins): 4.3 min on 4 vCPUs (AMD EPYC).", "Together these used 79 vCPU-minutes."]}}